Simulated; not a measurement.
{"formula": "Li2HfTiRh2Ge2", "space_group": "P-4m2", "property": "relaxed structure and formation energy", "method": {"name": "r²SCAN", "program": "dft", "known_error": "On alloys and other crystals with few anions or none in our tests, it missed measured formation enthalpies by 0.05 eV per atom and volumes by 1.5% on average. Its competing phases and elements may have used any of our builds. Put on one zero, their energies agreed within 0.13 meV per atom in nine of ten, but about one magnetic run in fifty ended in another state."}, "notes": ["A learned potential took the relaxation's first steps, and DFT finished it. No distortion of lower symmetry was looked for, except any that an order of spins or orbitals brings, so the crystal may be unstable against one.", "The values with spin–orbit coupling rest on a further run, with no atom moved. All the others leave it out.", "The hull is built from a list of measured and predicted phases of these elements, in the same method. Most of those were relaxed by a learned potential and then loosely by DFT, which in a few left the potential's cell as it was.", "In our tests the cohesive energies of 22 transition metals missed by 0.4 eV per atom on average, and a compound carries its elements' errors in proportion.", "A label such as Ge1 counts that element's sites, in the structure's order.", "Our list of phases has no other structure of this formula, so none was compared.", "In an intermetallic compound, boride, carbide or silicide of a transition metal, the gap in r²SCAN can be too wide as well as too narrow."], "structure": {"cell": {"a": 4.311, "c": 6.123}, "sites": [["Li", "2g", 0, 0.5, 0.2648], ["Hf", "1a", 0, 0, 0], ["Ti", "1c", 0.5, 0.5, 0.5], ["Rh", "2g", 0, 0.5, 0.7417], ["Ge", "1b", 0.5, 0.5, 0], ["Ge", "1d", 0, 0, 0.5]], "relaxed_in": "r²SCAN", "before_relaxation": {"source": "a calculated one from the Open Quantum Materials Database", "space_group": "P-4m2", "cell": {"a": 4.33, "c": 6.145}, "sites": [["Li", "2g", 0, 0.5, 0.2634], ["Hf", "1a", 0, 0, 0], ["Ti", "1c", 0.5, 0.5, 0.5], ["Rh", "2g", 0, 0.5, 0.7417], ["Ge", "1b", 0.5, 0.5, 0], ["Ge", "1d", 0, 0, 0.5]]}}, "values": {"formation_energy_eV_per_atom": -0.766, "energy_above_hull_meV_per_atom": 0, "cohesive_energy_eV_per_atom": 4.87, "band_gap_eV": 1.32, "gap_is_direct": false, "least_direct_gap_eV": 1.71, "density_g_per_cm3": 8.63, "volume_Å3_per_atom": 14.22, "magnetic_order": "none", "formation_energy_with_spin_orbit_eV_per_atom": -0.766, "band_gap_with_spin_orbit_eV": 1.33, "least_direct_gap_with_spin_orbit_eV": 1.65, "dimensions_of_bonding": 3, "is_polar": false, "nearest_neighbours_Å": {"Li–Ge": 2.59, "Li–Ti": 2.59, "Rh–Ge": 2.61, "Ti–Rh": 2.61, "Hf–Rh": 2.67}, "neighbours": {"Li": "2 Ti at 2.59 Å, 4 Ge (2 at 2.59 and 2 at 2.70 Å), 2 Hf at 2.70 Å and 5 Rh (1 at 2.92 and 4 at 3.05 Å)", "Hf": "4 Rh at 2.67 Å, 4 Li at 2.70 Å and 6 Ge (4 at 3.05 and 2 at 3.06 Å)", "Ti": "4 Li at 2.59 Å, 4 Rh at 2.61 Å and 6 Ge (4 at 3.05 and 2 at 3.06 Å)", "Rh": "2 Ti at 2.61 Å, 4 Ge (2 at 2.61 and 2 at 2.67 Å), 2 Hf at 2.67 Å and 5 Li (1 at 2.92 and 4 at 3.05 Å)", "Ge1": "4 Rh at 2.67 Å, 4 Li at 2.70 Å, 4 Hf at 3.05 Å and 2 Ti at 3.06 Å", "Ge2": "4 Li at 2.59 Å, 4 Rh at 2.61 Å, 4 Ti at 3.05 Å and 2 Hf at 3.06 Å"}, "lowest_mixture_of_other_formulas": [{"formula": "HfRhGe", "space_group": "Pnma", "share_of_atoms": 0.375, "formation_energy_eV_per_atom": -0.935, "structure_is_from": "the Materials Project"}, {"formula": "Li13Ge4", "space_group": "Pbam", "share_of_atoms": 0.29, "formation_energy_eV_per_atom": -0.371, "structure_is_by_analogy": true}, {"formula": "LiTi2Rh3", "space_group": "P-3m1", "share_of_atoms": 0.171, "formation_energy_eV_per_atom": -0.782, "structure_is_by_analogy": true}, {"formula": "TiRhGe", "space_group": "Ima2", "share_of_atoms": 0.119, "formation_energy_eV_per_atom": -0.833, "structure_is_from": "the Materials Project"}, {"formula": "Ti5Ge3", "space_group": "P6_3/mcm", "share_of_atoms": 0.045, "formation_energy_eV_per_atom": -0.75, "structure_is_from": "the Materials Project"}], "energy_above_that_mixture_meV_per_atom": -41}, "notes_on_the_results": {"notes": ["The formation energy is relative to bcc Li, hcp Hf, ω-Ti (lower in r²SCAN than its usual form), fcc Rh and diamond Ge.", "No moments survive from a start with parallel spins.", "The band gap is indirect, from R to M. The least direct gap lies at a point near k = (0.29, 0, 0). Here k is in the reciprocal axes of the conventional cell."]}, "run_times": {"relaxation_and_ground_state": ["The learned potential PET-MAD, first guess at the structure, which DFT may not use (8 atoms): 14 s on 4 vCPUs (Intel Xeon).", "r²SCAN single point, 3 runs (8 atoms): from 5 s (72 k-points, spin-polarised) to 6 s (64 k-points) on 4 vCPUs (AMD EPYC), summing to 16 s.", "r²SCAN relaxation (8 atoms, 72 k-points, 6 steps): 7 s on 4 vCPUs (AMD EPYC).", "r²SCAN single point with band energies, 2 runs (8 atoms, 72 k-points): 5 s (bands at 39 k-points) and 6 s (bands at 79 k-points) on 4 vCPUs (AMD EPYC).", "r²SCAN+SOC single point with band energies (8 atoms, 64 k-points, bands at 11 k-points): 15 s on 4 vCPUs (AMD EPYC).", "Together these used 4.2 vCPU-minutes."]}}